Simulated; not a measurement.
{"formula": "Tl2Se5", "space_group": "C2/m", "property": "relaxed structure and formation energy", "method": {"name": "r²SCAN+rVV10", "program": "our DFT code"}, "notes": ["A learned potential took the relaxation's first steps, and DFT finished it. No distortion of lower symmetry was looked for, except any that an order of spins or orbitals brings, so the crystal may be unstable against one.", "The values with spin–orbit coupling rest on a further run, with no atom moved. All the others leave it out. In our tests on six compounds, our DFT code and VASP differed by 0.01 eV per atom on average in the coupling's effect on the formation energy.", "The hull is built from a list of measured and predicted phases of these elements, in the same method. Most of those were relaxed by a learned potential and then loosely by DFT, which in a few left the potential's cell as it was.", "Without spin–orbit coupling, which lowers free atoms of Tl, Pb, Bi and Po, the cohesive energy is too high.", "A label such as Se1 counts that element's sites, in the structure's order.", "The formation energy is relative to hcp Tl and trigonal Se."], "caution": "Some of these results are doubtful; see the notes after them.", "values": {"formation_energy_eV_per_atom": -0.193, "energy_above_hull_meV_per_atom": 19, "cohesive_energy_eV_per_atom": 2.8, "band_gap_eV": 0.43, "gap_is_direct": false, "least_direct_gap_eV": 0.5, "density_g_per_cm3": 6.91, "volume_Å3_per_atom": 27.59, "magnetic_order": "none", "formation_energy_with_spin_orbit_eV_per_atom": -0.151, "band_gap_with_spin_orbit_eV": 0.4, "least_direct_gap_with_spin_orbit_eV": 0.46, "dimensions_of_bonding": 3, "is_polar": false, "nearest_neighbours_Å": {"Se–Se": 2.36, "Tl–Se": 3.28}, "neighbours": {"Tl": "9 Se at 3.28 to 3.51 Å", "Se1": "4 Se at 2.67 Å and 2 Tl at 3.43 Å", "Se2": "2 Se at 2.36 and 2.67 Å (101° apart) and 4 Tl at 3.28 to 3.51 Å"}, "shortest_distances_of_other_pairs_Å": {"Tl–Tl": 3.96}, "lowest_mixture_of_other_formulas": [{"formula": "TlSe", "space_group": "I4/mcm", "share_of_atoms": 0.571, "formation_energy_eV_per_atom": -0.371, "structure_is_from": "the Materials Project"}, {"formula": "Se", "share_of_atoms": 0.429}], "energy_above_that_mixture_meV_per_atom": 19}, "structure": {"cell": {"a": 10.626, "b": 8.228, "c": 4.93, "beta": 116.32}, "sites": [["Tl", "4i", 0.314, 0, 0.6424], ["Se", "2a", 0, 0, 0], ["Se", "8j", 0.0902, 0.2329, 0.751]], "relaxed_in": "r²SCAN+rVV10", "before_relaxation": {"source": "a calculated one, made by putting other elements into a structure from the Materials Project or the Crystallography Open Database and relaxing it with the learned potential PET-OMat", "space_group": "C2/m", "cell": {"a": 10.738, "b": 8.613, "c": 5.004, "beta": 116.51}, "sites": [["Tl", "4i", 0.3107, 0, 0.6392], ["Se", "2a", 0, 0, 0], ["Se", "8j", 0.0906, 0.2253, 0.7518]]}}, "notes_on_the_results": {"notes": ["With a gap as narrow as this crystal's, r²SCAN+rVV10 can put the wrong valley lowest, as it does in Ge.", "Through its 9 Se, Tl shares faces with 2 Tl, edges with 6 Tl, and corners with 5 Tl.", "Another structure of this formula, one built by analogy with a form of Tl₂S₅, in space group P2_12_12_1, lies 2 meV per atom below the crystal, which counts as a tie, and its volume is about 4% larger.", "No moments survive from a start with parallel spins.", "The band gap is indirect, from a point near k = (0.04, 0.05, −0.25) to a point near k = (0, 0.43, 0.5). The least direct gap lies at a point near k = (0.43, 0, 0.3). Here k is in the reciprocal axes of the conventional cell.", "Spin–orbit coupling changes the gap by at most a third, and on average narrows the direct gaps by under a third of the least one, so the bands are taken not to be inverted by it.", "In r²SCAN+rVV10, a gap as narrow as this crystal's is often half the real one, or less."], "on_the_method": {"known_error": "On compounds with a large volume per atom in our tests, it missed measured formation enthalpies by 0.06 eV per atom and volumes by 1.7% on average. Its competing phases and elements may have used any of our builds. Put on one zero, their energies agreed within 0.13 meV per atom in nine of ten, but about one magnetic run in fifty ended in another state."}}, "run_times": {"relaxation_and_ground_state": ["The learned potential PET-MAD, first guess at the structure, which DFT may not use (7 atoms): 9 s on 4 vCPUs (AMD EPYC).", "Our DFT code, r²SCAN+rVV10 single point, 2 runs (7 atoms): 7 s (45 k-points, spin-polarised) and 14 s (75 k-points) on 4 vCPUs (Intel Xeon).", "Our DFT code, r²SCAN+rVV10 relaxation, 2 runs (7 atoms): 22 s (96 k-points, 11 steps) and 65 s (196 k-points, 6 steps) on 4 vCPUs.", "Our DFT code, r²SCAN+rVV10 single point with band energies, 2 runs (7 atoms, 120 k-points): 13 s (bands at 200 k-points) and 16 s (bands at 94 k-points) on 16 vCPUs (Intel Xeon).", "Our DFT code, r²SCAN+rVV10 single point with band energies, 2 runs (7 atoms, 120 k-points): 17 s (bands at 17 k-points) and 18 s (bands at 61 k-points) on 4 vCPUs (Intel Xeon).", "Our DFT code, r²SCAN+rVV10+SOC single point with band energies, 2 runs (7 atoms, 75 k-points): 12 s (bands at 13 k-points) and 12 s (with a search for the band edges over many further k-points) on 16 vCPUs (Intel Xeon).", "Together these used 24 vCPU-minutes."]}}